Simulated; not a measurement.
{"formula": "Rb3CaZn2F9", "space_group": "P-3m1", "property": "refractive index and optical absorption", "method": {"name": "r²SCAN by independent particles, moved to HSE06's gap, without excitons, local fields, phonons or spin–orbit coupling", "program": "dft", "known_error": "In our tests on 54 crystals with direct gaps over 1.2 eV, it missed the refractive index measured below the gap by 3% on average, while Abbe numbers were about a quarter too high, and absorption near the edge was often only half the measured."}, "notes": ["The onsets rest on HSE06's gap, which is too narrow in such halides, and leave out excitons, which lower a real edge and so take back part of that error. In our tests on five, that gap lay from 1.5 eV under the measured edge of absorption to 0.3 above it.", "The remaining notes are on the crystal's structure and ground state.", "The gap of a halide in r²SCAN is typically 25 to 35% too narrow, by our tests."], "structure": {"cell": {"a": 5.953, "c": 7.316}, "sites": [["Rb", "1a", 0, 0, 0], ["Rb", "2d", "1/3", "2/3", 0.3269], ["Ca", "1b", 0, 0, 0.5], ["Zn", "2d", "1/3", "2/3", 0.8418], ["F", "3e", 0.5, 0, 0], ["F", "6i", 0.1744, 0.8256, 0.679]], "relaxed_in": "r²SCAN", "starting_structure": "a calculated one from the Alexandria database"}, "values": {"refractive_index_at_long_wavelengths": 1.48, "electronic_permittivity": 2.2, "refractive_index_at_589_nm": 1.49, "birefringence_at_long_wavelengths": 0.0, "birefringence_at_589_nm": 0.0, "abbe_number": 100, "onset_of_direct_absorption_at_1_per_μm_eV": 7.97, "onset_above_band_gap_eV": 0.62, "onset_of_direct_absorption_at_10_per_μm_eV": 8.9, "direct_absorption_at_589_nm_per_μm": 0, "efficiency_of_an_ideal_solar_cell_0.5_μm_thick_by_direct_absorption_percent": 0.0}, "ground_state": {"method": "r²SCAN", "program": "dft", "energy_above_hull_meV_per_atom": 2, "magnetic_order": "none"}, "notes_on_the_results": {"notes": ["Every transition is moved up by 1.67 eV, which makes the least direct gap 7.36 eV, as in HSE06. That is also its band gap, to within 0.02 eV.", "The transition across r²SCAN's least direct gap, at Γ, is weak: its Kane energy 2|p|²/m is 0.20 eV, as a mean over polarisations (0.30 across c and 0.00 along c). That is summed over the 2 transitions within about 0.03 eV of the lowest. The first transition at that point whose mean Kane energy is 1 eV or more lies 1.32 eV higher.", "Direct absorption that is under 1 per μm, but can still matter in a thick piece, begins at the least direct gap of 7.36 eV.", "Some polarisation reaches 1 per μm at 7.82 eV, and at 8.53 eV all of them do, a spread of 0.70 eV. By axis, it is first reached at 7.82 eV across c and 8.53 eV along c.", "Up to 14 eV, the mean ε₂, smoothed by 0.1 eV, has peaks of 2.3 at 12.3 eV and 2.0 at 13.1 eV."]}, "run_times": {"this_property": ["HSE06 single point with band energies (15 atoms, 36 k-points, bands at 3 k-points): 31 s on 16 vCPUs (Intel Xeon).", "r²SCAN single point with independent-particle optics (15 atoms, 100 k-points, 118 bands, k·p interpolation between the k-points): 87 s on 4 vCPUs (Intel Xeon).", "r²SCAN single point with independent-particle optics (15 atoms, 100 k-points, 1 k-point for the optics, 38 empty bands): 24 s on 4 vCPUs (Intel Xeon).", "Together these used 16 vCPU-minutes."]}}